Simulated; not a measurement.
{"formula": "Zr2Pd9Ga", "space_group": "P4/mmm", "property": "electric field gradients and quadrupole couplings", "method": {"name": "r²SCAN", "program": "our DFT code", "known_error": "In our tests on 74 crystals, 83 quadrupole couplings of various elements lay typically 10% from the measured ones, and within 25% four times in five, though small ones can be far off."}, "notes": ["The gradients are for atoms at rest. Vzz is the tensor's principal value of largest size. A coupling is the size of eQVzz/h, for the isotope's tabulated quadrupole moment Q (Stone, IAEA, INDC(NDS)-0833, 2021). A site's number counts its element's sites in the structure's order."], "caution": "Some of these results are doubtful; see the notes after them.", "values": {"sites": {"Zr": {"Vzz_1e21_V_per_m2": 0.09, "asymmetry": 0.0, "isotope": "91Zr", "quadrupole_coupling_size_MHz": 0.396, "highest_NQR_line_MHz": 0.119}, "Pd1": {"Vzz_1e21_V_per_m2": -7.48, "asymmetry": 0.0, "isotope": "105Pd", "quadrupole_coupling_size_MHz": 119, "highest_NQR_line_MHz": 35.8}, "Pd2": {"Vzz_1e21_V_per_m2": -8.21, "asymmetry": 0.06, "isotope": "105Pd", "quadrupole_coupling_size_MHz": 131, "highest_NQR_line_MHz": 39.3}, "Pd3": {"Vzz_1e21_V_per_m2": -10.4, "asymmetry": 0.0, "isotope": "105Pd", "quadrupole_coupling_size_MHz": 166, "highest_NQR_line_MHz": 49.7}, "Pd4": {"Vzz_1e21_V_per_m2": -9.54, "asymmetry": 0.05, "isotope": "105Pd", "quadrupole_coupling_size_MHz": 152, "highest_NQR_line_MHz": 45.7}, "Ga": {"Vzz_1e21_V_per_m2": -0.09, "asymmetry": 0.0, "Vzz_axis": "along c", "isotope": "69Ga", "quadrupole_coupling_size_MHz": 0.358, "highest_NQR_line_MHz": 0.179}}}, "structure": {"cell": {"a": 3.975, "c": 11.815}, "sites": [["Zr", "2g", 0, 0, 0.3268], ["Pd", "1c", 0.5, 0.5, 0], ["Pd", "2e", 0, 0.5, 0.5], ["Pd", "2h", 0.5, 0.5, 0.3306], ["Pd", "4i", 0, 0.5, 0.1619], ["Ga", "1a", 0, 0, 0]], "relaxed_in": "r²SCAN", "starting_structure": "a calculated one from the Alexandria database"}, "ground_state": {"method": "r²SCAN", "program": "our DFT code", "energy_above_hull_meV_per_atom": 0, "magnetic_order": "none"}, "notes_on_the_results": {"notes": ["At Ga, a coarser mesh of k-points changes the gradient by 24%.", "By Löwdin's projections, Ga's p orbital along the axis of Vzz holds 0.71 electrons, and the two across it 0.67 each on average. These counts move charge from anions to cations, so they compare only between sites with like neighbours, and to about 0.03 electron. In our tests an imbalance of under 0.2 electron followed the gradient poorly.", "The gradient at Pd1, Pd2, Pd3 and Pd4 is what is left of large parts that cancel. In our repeats of gradients over 0.3 × 10²¹ V/m² that passed our other checks, our DFT code's and VASP's sizes differed by over a quarter at 3 of 36 sites of Pd and 12 of 55 of Pt.", "At Zr, Pd1, Pd2, Pd3 and Pd4, a coarser mesh of k-points may change the gradient by up to a quarter, or by 0.04 × 10²¹ V/m² where it is small."]}, "run_times": {"this_property": ["Our DFT code, r²SCAN single point with electric field gradients (12 atoms, 1,014 k-points): 14 s on 16 vCPUs (AMD EPYC).", "Our DFT code, r²SCAN single point with electric field gradients (12 atoms, 486 k-points): 19 s on 4 vCPUs (AMD EPYC).", "Our DFT code, r²SCAN single point (12 atoms, 486 k-points): 23 s on 4 vCPUs (AMD EPYC).", "Together these used 6.5 vCPU-minutes."]}}